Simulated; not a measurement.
{"formula": "Cr6O11", "space_group": "P-1", "property": "electric field gradients and quadrupole couplings", "method": {"name": "r²SCAN+U (U = 1 eV on Cr)", "program": "dft", "known_error": "In our tests on 74 crystals, none a known magnet or with a U, 83 quadrupole couplings lay typically 10% from the measured ones, but small ones can be far off, and in four salts with nearly degenerate d orbitals Fe's Mössbauer splittings were mostly 1.6 to 3 times too large."}, "notes": ["The gradients are for atoms at rest. Vzz is the tensor's principal value of largest size. A coupling is the size of eQVzz/h, for the isotope's tabulated quadrupole moment Q (Stone, IAEA, INDC(NDS)-0833, 2021). A site's number counts its element's sites in the structure's order.", "The gradients are those of the magnetic state, whose order, uneven filling of the orbitals or slight distortion can give a site a gradient or an asymmetry that the structure's symmetry forbids. Where it makes a site's atoms differ, the largest is given. An NQR line leaves out the hyperfine field of that order, which would split it.", "The remaining notes are on the crystal's structure and ground state.", "r²SCAN+U can choose the wrong magnetic order, or give one to a crystal that really has none."], "caution": "Some of these results are doubtful; see the notes after them.", "values": {"sites": {"Cr1": {"Vzz_1e21_V_per_m2": 2.06, "asymmetry": 0.4, "isotope": "53Cr", "quadrupole_coupling_size_MHz": 7.49, "highest_NQR_line_MHz": 3.84}, "Cr2": {"Vzz_1e21_V_per_m2": 2.8, "asymmetry": 0.25, "isotope": "53Cr", "quadrupole_coupling_size_MHz": 10.1, "highest_NQR_line_MHz": 5.13}, "Cr3": {"Vzz_1e21_V_per_m2": -5.37, "asymmetry": 0.3, "isotope": "53Cr", "quadrupole_coupling_size_MHz": 19.5, "highest_NQR_line_MHz": 9.89}, "Cr4": {"Vzz_1e21_V_per_m2": -4.62, "asymmetry": 0.1, "isotope": "53Cr", "quadrupole_coupling_size_MHz": 16.7, "highest_NQR_line_MHz": 8.39}, "Cr5": {"Vzz_1e21_V_per_m2": -4.64, "asymmetry": 0.49, "isotope": "53Cr", "quadrupole_coupling_size_MHz": 16.8, "highest_NQR_line_MHz": 8.74}, "Cr6": {"Vzz_1e21_V_per_m2": -3.64, "asymmetry": 0.88, "isotope": "53Cr", "quadrupole_coupling_size_MHz": 13.2, "highest_NQR_line_MHz": 7.41}, "O1": {"Vzz_1e21_V_per_m2": -3.38, "asymmetry": 0.82, "Vzz_axis": "at 67° to its shortest bond (to Cr)", "isotope": "17O", "quadrupole_coupling_size_MHz": 2.09, "highest_NQR_line_MHz": 0.571}, "O2": {"Vzz_1e21_V_per_m2": 2.15, "asymmetry": 0.98, "isotope": "17O", "quadrupole_coupling_size_MHz": 1.33, "highest_NQR_line_MHz": 0.354}, "O3": {"Vzz_1e21_V_per_m2": 2.57, "asymmetry": 0.48, "Vzz_axis": "towards a neighbouring Cr", "isotope": "17O", "quadrupole_coupling_size_MHz": 1.59, "highest_NQR_line_MHz": 0.459}, "O4": {"Vzz_1e21_V_per_m2": 2.25, "asymmetry": 0.61, "Vzz_axis": "towards a neighbouring Cr", "isotope": "17O", "quadrupole_coupling_size_MHz": 1.39, "highest_NQR_line_MHz": 0.393}, "O5": {"Vzz_1e21_V_per_m2": -4.86, "asymmetry": 0.16, "Vzz_axis": "at 66° to its shortest bond (to Cr)", "isotope": "17O", "quadrupole_coupling_size_MHz": 3.01, "highest_NQR_line_MHz": 0.898}, "O6": {"Vzz_1e21_V_per_m2": -3.28, "asymmetry": 0.93, "Vzz_axis": "at 63° to its shortest bond (to Cr)", "isotope": "17O", "quadrupole_coupling_size_MHz": 2.03, "highest_NQR_line_MHz": 0.544}, "O7": {"Vzz_1e21_V_per_m2": 1.75, "asymmetry": 0.44, "Vzz_axis": "towards a neighbouring Cr", "isotope": "17O", "quadrupole_coupling_size_MHz": 1.08, "highest_NQR_line_MHz": 0.313}, "O8": {"Vzz_1e21_V_per_m2": 2.55, "asymmetry": 0.65, "Vzz_axis": "towards a neighbouring Cr", "isotope": "17O", "quadrupole_coupling_size_MHz": 1.58, "highest_NQR_line_MHz": 0.443}, "O9": {"Vzz_1e21_V_per_m2": 2.28, "asymmetry": 0.66, "Vzz_axis": "towards a neighbouring Cr", "isotope": "17O", "quadrupole_coupling_size_MHz": 1.41, "highest_NQR_line_MHz": 0.395}, "O10": {"Vzz_1e21_V_per_m2": 2.57, "asymmetry": 0.6, "Vzz_axis": "towards a neighbouring Cr", "isotope": "17O", "quadrupole_coupling_size_MHz": 1.59, "highest_NQR_line_MHz": 0.449}, "O11": {"Vzz_1e21_V_per_m2": 2.03, "asymmetry": 0.47, "Vzz_axis": "at 33° to its shortest bond (to Cr)", "isotope": "17O", "quadrupole_coupling_size_MHz": 1.26, "highest_NQR_line_MHz": 0.363}}}, "structure": {"cell": {"a": 5.344, "b": 6.94, "c": 9.399, "alpha": 89.67, "beta": 81.16, "gamma": 72.28}, "sites": [["Cr", "2i", 0.1719, 0.3081, 0.0612], ["Cr", "2i", 0.1807, 0.8086, 0.0595], ["Cr", "2i", 0.229, 0.3598, 0.4138], ["Cr", "2i", 0.2316, 0.8604, 0.4126], ["Cr", "2i", 0.3088, 0.4309, 0.759], ["Cr", "2i", 0.3136, 0.9237, 0.7609], ["O", "2i", 0.0134, 0.0925, 0.1118], ["O", "2i", 0.054, 0.4241, 0.2489], ["O", "2i", 0.0998, 0.6397, 0.4736], ["O", "2i", 0.1239, 0.9836, 0.6042], ["O", "2i", 0.1802, 0.2073, 0.8529], ["O", "2i", 0.2152, 0.5449, 0.9644], ["O", "2i", 0.3418, 0.7377, 0.2206], ["O", "2i", 0.3599, 0.0794, 0.3512], ["O", "2i", 0.4084, 0.3006, 0.5754], ["O", "2i", 0.4393, 0.6432, 0.6988], ["O", "2i", 0.4744, 0.8346, 0.9311]], "relaxed_in": "r²SCAN+U (U = 1 eV on Cr)", "starting_structure": "a calculated one from the Materials Project"}, "ground_state": {"method": "r²SCAN+U", "program": "dft", "energy_above_hull_meV_per_atom": 12, "magnetic_order": "ferromagnetic"}, "notes_on_the_results": {"notes": ["By Löwdin's projections, O1's p orbital along the axis of Vzz holds 1.71 electrons, and the two across it 1.65 each on average; O5's p orbital along the axis of Vzz holds 1.74 electrons, and the two across it 1.64 each on average; O6's p orbital along the axis of Vzz holds 1.71 electrons, and the two across it 1.65 each on average. These counts move charge from anions to cations, so they compare only between sites with like neighbours, and to about 0.03 electron. In our tests an imbalance of under 0.2 electron followed the gradient poorly.", "At Cr1, Cr2, Cr3, Cr4, Cr5 and Cr6, a coarser mesh of k-points may change the gradient by up to a quarter, or by 0.04 × 10²¹ V/m² where it is small.", "Where the asymmetry is near 1, Vzz's sign and axis say little.", "The remaining notes are on the crystal's structure and ground state.", "Learned potentials relaxed some other structures of this formula and put them higher, and DFT didn't calculate them, so one may still be lower.", "The electrons with a U may settle in several states, and this is the lowest that a search found in this cell.", "The crystal comes out as a metal with its U, which suits insulators: a U favours moments, and an order of charges or orbitals that would open a gap can be missed."]}, "run_times": {"this_property": ["r²SCAN+U single point with electric field gradients, 2 runs (34 atoms, spin-polarised): 2.3 min (168 k-points) and 4.4 min (350 k-points) on 16 vCPUs (AMD EPYC).", "r²SCAN+U single point (34 atoms, 320 k-points, spin-polarised): 5.2 min on 16 vCPUs (AMD EPYC).", "Together these used 3.2 vCPU-hours."]}}